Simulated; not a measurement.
{"material": "GaSe-type Ga₂SeTe (Te–Ga–Ga–Se from the bottom) on SnSe₂, antiparallel", "series": ["One layer on SnSe₂, antiparallel, on a common lattice: the upper layer changes", "GaSe-type Ga₂SeTe (Te–Ga–Ga–Se from the bottom) on one layer, antiparallel, on a common lattice: the lower layer changes"], "method": "Plane-wave PAW DFT in VASP, with static nuclei and a dipole correction, for a free-standing stack. It's relaxed in r²SCAN+rVV10 at 480 eV and 12×12 k-points, and again in each of rev-vdW-DF2, optB86b-vdW and LDA, on that method's own lattice. The layers are strained to one lattice, at which their tensions cancel, so there is no moiré. HSE06-D3(BJ) gives single points on the r²SCAN+rVV10 structures, at 350 eV and 9×9 k-points. Levels are generalised Kohn–Sham ones, on the mesh and the lines of symmetry, or for HSE06 on its mesh and at the main method's edges and valleys. Spin–orbit coupling is left out unless it's named, and starts with spin were tried in r²SCAN+rVV10. Each layer's type of structure is assumed, and it may never have been made in that form. The whole upper layer is shifted along the cell's long diagonal, and at each shift only its mean place in the plane is held. Each stacking keeps its symmetry, which in the hollows is threefold. Barriers and stresses are read from a Fourier series through those energies and slopes. Real bilayers switch by moving their walls, so the barrier gives no coercive field. Where a gap is closed, or so small that the smearing lets charge cross it, those k-points are too few. So unless a doubt says otherwise, the levels there, and any step and moved electrons, are from single points with 30×30 k-points and a smearing of 0.01 eV. Two hollows whose steps are subtracted share those settings. A stacking's energy is also from those points if both it and the first hollow have one. The structures, modes, binding energies, sliding curves and barriers keep the usual settings. The FFT grids are set by hand, so that compared runs share them, and VASP warns wherever one is under its accurate size.", "definitions": "In the eclipsed stacking the facing anions lie over each other, and the hollow ones are a third and two thirds of the cell's long diagonal from it. A stacking's letters are its planes' sites from the bottom, with capitals for the anions and a space between layers. Two layers are parallel if the sites run the same way from the first plane of each to its second. The binding energy is against the layers alone on the same lattice, per area of one interface, and a spacing is between the facing planes of atoms. The potential's step is the electrostatic potential in the vacuum above less that below, and so is positive where the dipole points up. An electron's vacuum level is that much higher below than above. The polarisation is the dipole per area, which is ε₀ times the step. The moved electrons are those that cross the middle of a gap as the layers are put together.", "known_errors": ["Against measurements, r²SCAN+rVV10's mean absolute error, as a share of their mean, is 16% for the steps of BN's and four dichalcogenides' parallel stacks of 2 to 6 layers (chiefly Wang et al., arXiv:2108.07659, and Cao et al., arXiv:2407.20303; 14 values, mostly too low; 18% in changes between like cases, with 13 of 16 the right way; mark met); 2.8% for a BN bilayer's steps up to 1.7 GPa (arXiv:2609.30491; 5 values, mostly too high; 13% in changes between like cases, with 10 of 10 the right way; mark met); 6% for the splittings at K between the layers of WSe₂ (2 values; 36% in changes between like cases, with 1 of 1 the right way; mark met); 7% for bilayers' shear modes (10 values, mostly too low; 29% in changes between like cases, with 4 of 4 the right way; mark met); 6% for their breathing modes (7 values, mostly too low; 48% in changes between like cases, with 5 of 5 the right way; mark met); 51% for a shear wall's width in WS₂ (Weston et al., arXiv:1911.12664, who don't define it; 1 value, too high; mark missed); 0.3% for hexagonal layers' lattice constants, against their bulk crystals' (11 values, mostly too high; 2.2% in changes between like cases, with 53 of 53 the right way; mark met); 1.6% for the distances between layers' middles, against their bulk crystals' (13 values, mostly too high; 3.4% in changes between like cases, with 67 of 67 the right way; mark met). The marks are our own, and were set beforehand.", "Barriers and binding energies weren't checked against measurements. In an early sample of these bilayers, the bridge's energy differs from the RPA's by 6% (40 cases, and 30% at worst) in r²SCAN+rVV10, and by 77% (40 cases, mostly above, and 124% at worst) in HSE06-D3(BJ). Neither the RPA nor HSE06-D3(BJ) has its own spacings, on which that energy depends steeply.", "The LDA has no long-range dispersion. Its binding energies in an early sample of bilayers differ from r²SCAN+rVV10's by 34% (144 cases, mostly below, and 50% at worst).", "In an early sample, Quantum ESPRESSO differs from VASP by 7% (47 cases, mostly below, and at worst −9.9 against +1.9 mV) in the step, and 11% (56 cases, mostly below, and 18% at worst) in the bridge's energy. Each such percentage is the sum of the differences' sizes over the sum of the values'. A later case can differ by more than the sample's worst.", "A Janus layer's own step differs between the codes through Quantum ESPRESSO's potentials, which were made for PBE. In one MoSSe layer its step is 11% under VASP's with PseudoDojo's and 5% over with SG15's, while harder potentials move VASP's by under 2%.", "Band edges and gaps weren't checked against measurements. These methods' gaps, HSE06's included, are usually under a free layer's quasiparticle gap."], "doubts": ["Some of these results are doubtful; see the notes after them."], "layers_from_the_bottom": [{"layer": "SnSe₂", "structure": "octahedral (T)", "r²SCAN+rVV10": {"own_lattice_constant_A": 3.816, "strain_percent": 1.31, "size_of_its_own_step_V": 0.0}}, {"layer": "GaSe-type Ga₂SeTe (Te–Ga–Ga–Se from the bottom)", "structure": "of GaSe's type", "r²SCAN+rVV10": {"own_lattice_constant_A": 3.914, "strain_percent": -1.25, "size_of_its_own_step_V": 0.339}}], "symmetry": "The two hollow stackings aren't related by symmetry, so they can differ in energy, and their dipoles needn't be opposite.", "lattice_constant_A": {"r²SCAN+rVV10": 3.866, "rev-vdW-DF2": 3.892, "optB86b-vdW": 3.883, "LDA": 3.819}, "binding_energy_in_the_lower_hollow_meV_per_A2": {"r²SCAN+rVV10": 16.25, "LDA": 12.92}, "stackings": {"first hollow": {"sites": "AbC AccA", "spacing_A": {"r²SCAN+rVV10": 3.313, "rev-vdW-DF2": 3.159, "optB86b-vdW": 3.167, "LDA": 3.014}, "potential's_step_mV": {"r²SCAN+rVV10": -160.2, "HSE06-D3(BJ)": -186.2}, "upward_force_left_on_the_upper_layer_eV_per_A_per_cell": {"HSE06-D3(BJ)": -0.121}, "electrons_moved_up_1e12_per_cm2": {"r²SCAN+rVV10": [-5.71]}, "shear_mode_of_rigid_layers_per_cm": {"r²SCAN+rVV10": 14.9, "optB86b-vdW": 15.9, "LDA": 17.9}, "breathing_mode_of_rigid_layers_per_cm": {"r²SCAN+rVV10": 24.7, "rev-vdW-DF2": 25.3, "optB86b-vdW": 25.3, "LDA": 27.7}, "gap_eV": {"r²SCAN+rVV10": 0.055, "rev-vdW-DF2": -0.04, "rev-vdW-DF2 with spin–orbit coupling": -0.236, "optB86b-vdW": -0.042, "LDA": -0.056, "HSE06": 0.391}, "valence_and_conduction_edges_against_the_vacuum_above_eV": {"r²SCAN+rVV10": [-5.506, -5.451], "rev-vdW-DF2": [-5.432, -5.472], "rev-vdW-DF2 with spin–orbit coupling": [-5.151, -5.386], "optB86b-vdW": [-5.37, -5.412], "LDA": [-5.308, -5.364], "HSE06": [-5.699, -5.308]}, "their_places": {"r²SCAN+rVV10": ["Γ, with 0% and 100% on the layers from the bottom", "M, with 95% and 5% on the layers from the bottom"], "rev-vdW-DF2 with spin–orbit coupling": ["Γ, with 1% and 99% on the layers from the bottom", "M, with 93% and 7% on the layers from the bottom"], "HSE06": ["Γ, with 0% and 100% on the layers from the bottom", "M, with 96% and 4% on the layers from the bottom"]}}, "second hollow": {"sites": "AbC BaaB", "energy_over_the_first_hollow_meV_per_cell": {"r²SCAN+rVV10": 14.48, "LDA": 24.07, "HSE06-D3(BJ)": 22.41}, "spacing_A": {"r²SCAN+rVV10": 3.392, "rev-vdW-DF2": 3.23, "optB86b-vdW": 3.234, "LDA": 3.09}, "potential's_step_mV": {"HSE06-D3(BJ)": -264.8}, "upward_force_left_on_the_upper_layer_eV_per_A_per_cell": {"HSE06-D3(BJ)": -0.115}, "shear_mode_of_rigid_layers_per_cm": {"r²SCAN+rVV10": 12.2, "optB86b-vdW": 13.3, "LDA": 14.6}, "breathing_mode_of_rigid_layers_per_cm": {"r²SCAN+rVV10": 23.2, "rev-vdW-DF2": 24.0, "optB86b-vdW": 24.1, "LDA": 25.1}, "gap_eV": {"r²SCAN+rVV10": -0.028, "rev-vdW-DF2": -0.121, "rev-vdW-DF2 with spin–orbit coupling": -0.294, "optB86b-vdW": -0.122, "LDA": -0.156, "HSE06": 0.251}, "valence_and_conduction_edges_against_the_vacuum_above_eV": {"r²SCAN+rVV10": [-5.501, -5.529], "rev-vdW-DF2": [-5.436, -5.557], "rev-vdW-DF2 with spin–orbit coupling": [-5.154, -5.448], "optB86b-vdW": [-5.374, -5.496], "LDA": [-5.318, -5.474], "HSE06": [-5.688, -5.437]}, "their_places": {"r²SCAN+rVV10": ["Γ, with 0% and 100% on the layers from the bottom", "M, with 98% and 2% on the layers from the bottom"], "rev-vdW-DF2 with spin–orbit coupling": ["Γ, with 0% and 100% on the layers from the bottom", "M, with 96% and 4% on the layers from the bottom"], "HSE06": ["Γ, with 0% and 100% on the layers from the bottom", "M, with 98% and 2% on the layers from the bottom"]}}, "bridge": {"sites": "midway between the hollows", "energy_over_the_first_hollow_meV_per_cell": {"r²SCAN+rVV10": 23.76, "LDA": 33.43, "HSE06-D3(BJ)": 40.09}, "spacing_A": {"r²SCAN+rVV10": 3.48, "LDA": 3.203}, "potential's_step_mV": {"HSE06-D3(BJ)": -234.9}, "upward_force_left_on_the_upper_layer_eV_per_A_per_cell": {"HSE06-D3(BJ)": -0.112}}, "eclipsed": {"sites": "AbC CbbC", "energy_over_the_first_hollow_meV_per_cell": {"r²SCAN+rVV10": 85.28, "LDA": 96.17, "HSE06-D3(BJ)": 148.25}, "spacing_A": {"r²SCAN+rVV10": 4.067, "rev-vdW-DF2": 3.943, "optB86b-vdW": 3.938, "LDA": 3.888}, "potential's_step_mV": {"LDA": 138.9, "HSE06-D3(BJ)": -282.6}, "upward_force_left_on_the_upper_layer_eV_per_A_per_cell": {"HSE06-D3(BJ)": -0.088}}}, "sliding_between_the_hollows": {"change_in_the_step_from_the_first_to_the_second_mV": {"HSE06-D3(BJ)": -78.6}, "half_the_change_in_polarisation_pC_per_m": {"HSE06-D3(BJ)": 0.348}, "methods_agree_on_that_change's_sign": "too small to tell in some", "methods_agree_on_the_lower_hollow": "yes", "barrier_from_the_lower_hollow_meV_per_cell": {"r²SCAN+rVV10": 24.45, "LDA": 34.46}, "barrier_from_the_lower_hollow_meV_per_A2": {"r²SCAN+rVV10": 1.89, "LDA": 2.729}, "barrier_from_the_higher_hollow_meV_per_cell": {"r²SCAN+rVV10": 10.34, "LDA": 11.64}, "largest_shear_stress_out_of_the_lower_hollow_MPa": {"r²SCAN+rVV10": 359.0, "LDA": 519.0}}, "r²SCAN+rVV10_along_the_long_diagonal": {"shift_from_the_eclipsed_stacking_A": [0.0, 1.116, 2.232, 2.79, 3.348, 3.906, 4.464, 5.579], "energy_meV_per_cell": [85.01, 54.93, 0.0, 11.56, 23.51, 21.16, 14.11, 57.75], "spacing_A": [4.067, 3.755, 3.313, 3.391, 3.48, 3.453, 3.392, 3.779]}, "r²SCAN+rVV10_structure_in_the_first_hollow": {"cell_A": [[3.3477, -1.9328, 0.0], [3.3477, 1.9328, 0.0], [0.0, 0.0, 26.0]], "fractional_positions": {"Se": "0.0000 0.0000 0.2816; 0.6667 0.6667 0.4020; 0.0000 0.0000 0.7177", "Sn": "0.3333 0.3333 0.3417", "Te": "0.0000 0.0000 0.5294", "Ga": "0.6667 0.6667 0.5815; 0.6667 0.6667 0.6749"}}, "notes_on_the_results": {"doubts": ["In r²SCAN+rVV10, rev-vdW-DF2, rev-vdW-DF2 with spin–orbit coupling, optB86b-vdW and LDA the gap in the first hollow is under 0.15 eV, or closed (bands that overlap can show as a negative gap, or as a small positive one). So small a gap is rough, since the k-mesh and the smearing can move it by a few hundredths of an eV or more.", "In r²SCAN+rVV10, rev-vdW-DF2, rev-vdW-DF2 with spin–orbit coupling, optB86b-vdW and LDA the gap in the second hollow is under 0.15 eV, or closed (bands that overlap can show as a negative gap, or as a small positive one). So small a gap is rough, since the k-mesh and the smearing can move it by a few hundredths of an eV or more.", "In LDA at least one stacking is a semimetal, so the barriers, and any energies from the usual k-points, are rough. "]}, "run_times": ["r²SCAN+rVV10 relaxation in VASP, 10 runs (3 to 4 atoms): 83 to 810 s each on 8 vCPUs (AMD EPYC, Intel Xeon).", "r²SCAN+rVV10 relaxation in VASP, 10 runs (4 to 7 atoms): 442 to 1,542 s each on 16 vCPUs (AMD EPYC, Intel Xeon).", "r²SCAN+rVV10 single points in VASP, 6 runs (7 atoms): 195 to 4,302 s each on 32 vCPUs (AMD EPYC, Intel Xeon).", "r²SCAN+rVV10 single point and bands in VASP, 4 runs (7 atoms): 298 to 1,299 s each on 32 vCPUs (AMD EPYC, Intel Xeon).", "r²SCAN+rVV10 single points in VASP, 2 runs (7 atoms): 954 to 993 s each on 16 vCPUs (AMD EPYC, Intel Xeon).", "rev-vdW-DF2 relaxation in VASP, 13 runs (3 to 7 atoms): 42 to 488 s each on 8 vCPUs (AMD EPYC, Intel Xeon).", "rev-vdW-DF2 single points in VASP (7 atoms): 266 s on 16 vCPUs (Intel Xeon).", "rev-vdW-DF2 relaxation in VASP, 5 runs (7 atoms): 331 to 545 s each on 16 vCPUs (AMD EPYC, Intel Xeon).", "rev-vdW-DF2 single point and bands in VASP, 2 runs (7 atoms): 169 to 221 s each on 16 vCPUs (AMD EPYC).", "rev-vdW-DF2 single point and bands with spin–orbit coupling in VASP, 4 runs (7 atoms): 445 to 1,833 s each on 32 vCPUs (AMD EPYC, Intel Xeon).", "rev-vdW-DF2 single point and bands in VASP, 2 runs (7 atoms): 94 to 231 s each on 32 vCPUs (AMD EPYC).", "rev-vdW-DF2 single points in VASP, 2 runs (7 atoms): 638 to 797 s each on 8 vCPUs (AMD EPYC, Intel Xeon).", "rev-vdW-DF2 single points in VASP (7 atoms): 973 s on 32 vCPUs (Intel Xeon).", "optB86b-vdW relaxation in VASP, 13 runs (3 to 7 atoms): 55 to 417 s each on 8 vCPUs (AMD EPYC, Intel Xeon).", "optB86b-vdW single points in VASP (7 atoms): 275 s on 16 vCPUs (Intel Xeon).", "optB86b-vdW relaxation in VASP, 5 runs (7 atoms): 342 to 482 s each on 16 vCPUs (AMD EPYC, Intel Xeon).", "optB86b-vdW single point and bands in VASP, 2 runs (7 atoms): 108 to 224 s each on 16 vCPUs (Intel Xeon).", "optB86b-vdW single point and bands in VASP, 2 runs (7 atoms): 116 to 400 s each on 32 vCPUs (AMD EPYC).", "optB86b-vdW single points in VASP, 2 runs (7 atoms): 481 to 628 s each on 8 vCPUs (AMD EPYC, Intel Xeon).", "optB86b-vdW single points in VASP (7 atoms): 160 s on 32 vCPUs (AMD EPYC).", "LDA relaxation in VASP, 13 runs (3 to 7 atoms): 25 to 487 s each on 8 vCPUs (AMD EPYC, Intel Xeon).", "LDA single points in VASP (7 atoms): 260 s on 16 vCPUs (Intel Xeon).", "LDA relaxation in VASP, 5 runs (7 atoms): 300 to 1,037 s each on 16 vCPUs (AMD EPYC, Intel Xeon).", "LDA single point and bands in VASP, 2 runs (7 atoms): 163 to 169 s each on 16 vCPUs (AMD EPYC).", "LDA single point and bands in VASP, 2 runs (7 atoms): 216 to 451 s each on 32 vCPUs (Intel Xeon).", "LDA single points in VASP, 2 runs (7 atoms): 527 s each on 8 vCPUs (AMD EPYC).", "LDA single points in VASP (7 atoms): 703 s on 32 vCPUs (Intel Xeon).", "HSE06-D3(BJ) single point in VASP, 4 runs (7 atoms): 1,037 to 2,924 s each on 32 vCPUs (AMD EPYC, Intel Xeon).", "r²SCAN+rVV10 single points with spin in VASP, 2 runs (7 atoms): 767 to 1,134 s each on 16 vCPUs (AMD EPYC, Intel Xeon).", "r²SCAN+rVV10 single points of the layers, together and alone, in VASP, 2 runs (7 atoms): 493 to 498 s each on 32 vCPUs (AMD EPYC).", "r²SCAN+rVV10 relaxation in VASP (7 atoms): 672 s on 32 vCPUs (AMD EPYC)."]}